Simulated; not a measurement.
{"formula": "CsTmCdTe3", "space_group": "Cmcm", "property": "relaxed structure and ground state", "method": {"name": "r²SCAN+rVV10", "program": "our DFT code", "spin_orbit_shift_from": {"band gap": "r²SCAN+SOC in VASP"}, "in_general": "The crystal is relaxed with density functional theory in our DFT code, a plane-wave PAW code, using r²SCAN+rVV10, with spin. That is r²SCAN, a meta-GGA functional, with the nonlocal rVV10 term for dispersion forces. DFT starts from a learned potential's guess (PET-MAD or PET-OMat) where that lies near the starting structure, and from the starting structure too where the guess goes far. A few collinear magnetic orders are tried wherever a moment survives, and the relaxation keeps the starting symmetry unless such an order lowers it. All this is at 0 K, for perfectly ordered crystals, without zero-point energy, spin–orbit coupling or a Hubbard U.", "caveats": ["Tm's empty 4f level may really lie below the conduction band, and narrow the gap.", "The edges weren't searched for, so the gap with spin–orbit coupling may be narrower.", "Holding 4f in the core leaves false steps in formation energy. Beyond La's own error against measurement, our sesquioxides in plain r²SCAN are bound too weakly by 0.4 eV for each Pr, 0.25 for Nd and 0.1 for Sm, and too strongly by up to 0.1 for Tb to Er and 0.2 for Tm.", "The steps are smaller in alloys. The energy above competing phases mostly cancels these steps. A frozen 4f shell overstates the lanthanides' contraction. In our r²SCAN tests against measured cells, insulators' volumes were typically 2% too large with Pr or Nd and 1 to 2% too small with Dy to Tm, against 0.5% too large with Y, La or Lu.", "Our PAW files hold the 4f electrons of Tm in the core, as those of a trivalent ion, so its 4f moments and levels are left out unless a method treats that shell by name."]}, "notes": ["Tm is calculated as trivalent, with its 4f electrons held in the core, so their moment and levels are left out. Its PAW file is pslibrary's, regenerated by Quantum ESPRESSO 7.5's atomic code with an added f projector that was set by agreement with VASP.", "Holding 4f in the core leaves false steps in formation energy. Beyond La's own error against measurement, our sesquioxides in plain r²SCAN are bound too weakly by 0.4 eV for each Pr, 0.25 for Nd and 0.1 for Sm, and too strongly by up to 0.1 for Tb to Er and 0.2 for Tm. Gd's and Lu's, with 4f in the valence, are 0.15 and 0.2 too weak on that scale. The steps are smaller in alloys. The energy above competing phases mostly cancels these steps. A frozen 4f shell overstates the lanthanides' contraction. In our r²SCAN tests against measured cells, insulators' volumes were typically 2% too large with Pr or Nd and 1 to 2% too small with Dy to Tm, against 0.5% too large with Y, La or Lu. Tm's empty 4f level may really lie below the conduction band, and narrow the gap."], "values": {"volume_Å3_per_atom": 36.28, "density_g_per_cm3": 6.08, "band_gap_eV": 1.84, "least_direct_gap_eV": 1.9, "band_gap_with_spin_orbit_eV": 1.59, "magnetic_order_without_4f_moments": "none"}, "structure": {"cell": {"a": 4.453, "b": 16.736, "c": 11.683}, "sites": [["Cs", "4c", 0, 0.2509, 0.25], ["Tm", "4a", 0, 0, 0], ["Cd", "4c", 0, 0.5418, 0.25], ["Te", "4c", 0, 0.9363, 0.25], ["Te", "8f", 0, 0.3766, 0.5427]], "relaxed_in": "r²SCAN+rVV10", "starting_structure": "a measured one from the Crystallography Open Database", "before_relaxation": {"space_group": "Cmcm", "cell": {"a": 4.457, "b": 16.824, "c": 11.696}, "sites": [["Cs", "4c", 0, 0.2519, 0.25], ["Tm", "4a", 0, 0, 0], ["Cd", "4c", 0, 0.5409, 0.25], ["Te", "4c", 0, 0.9363, 0.25], ["Te", "8f", 0, 0.3774, 0.5439]]}}, "measured": ["Measured at an unlisted temperature: a = 4.457 Å, b = 16.824 Å and c = 11.696 Å (Liu et al., Inorganic Chemistry, 2008; COD 4304180). The relaxed volume is 0.7% smaller. In the measured cell, the relaxed fractional coordinates put every atom within 0.02 Å of its measured place."], "notes_on_the_results": {"notes": ["Relaxed CsTmCdTe₃: space group Cmcm, 12 atoms in the primitive cell, 36.28 Å³ per atom, 6.08 g/cm³", "Neighbours: Cs has 8 Te (2 at 3.82, 4 at 3.92 and 2 at 4.02 Å). Tm has 6 Te (4 at 3.08 and 2 at 3.11 Å) [TmTe₆ octahedron, angles 86 to 94°]. Cd has 4 Te (2 at 2.78 and 2 at 2.84 Å) [CdTe₄ tetrahedron, angles 103 to 121°]. Te1 has 2 Cd at 2.84 Å, 2 Tm at 3.11 Å and 2 Cs at 3.82 Å. Te2 has 1 Cd at 2.78 Å, 2 Tm at 3.08 Å and 3 Cs (2 at 3.92 and 1 at 4.02 Å). The shortest Tm–Cd distance is 3.74 Å.", "Formation energy: −1.280 eV per atom, from bcc Cs (space group Im-3m), hcp Tm (space group P6_3/mmc; taken without spin, though weak 5d moments would lower it by about 25 meV per atom), hcp Cd (space group P6_3/mmc) and trigonal Te (space group P3_121).", "Magnetism: no moments survive from a start with parallel spins. Tm's 4f moment is left out, since its 4f electrons are held in the core.", "Band gap (r²SCAN+rVV10): 1.84 eV, indirect, from Γ to the zone-boundary point k = (0, 1, 0). The least direct gap is 1.90 eV, at Γ. Here k is in the reciprocal axes of the conventional cell.", "Band gap in VASP's r²SCAN, with spin–orbit coupling: 1.62 eV, against 1.87 eV without it. The edges weren't searched for, so the gap with it may be narrower. The same change would take the gap in our DFT code's r²SCAN+rVV10 to 1.59 eV, and its least direct gap to 1.64.", "In VASP's r²SCAN the coupling raises the formation energy by 0.012 eV per atom, which would take the value in our DFT code's r²SCAN+rVV10 to −1.268."]}, "run_times": {"this_calculation": ["Our DFT code, r²SCAN+rVV10 single point (12 atoms, 24 k-points, spin-polarised): 9 s on 16 vCPUs (AMD EPYC).", "Our DFT code, r²SCAN+rVV10 relaxation (12 atoms, 24 k-points, 7 steps): 42 s on 4 vCPUs (Intel Xeon Platinum 8375C).", "Our DFT code, r²SCAN+rVV10 relaxation (12 atoms, 120 k-points, 2 steps): 3 s on one H100 GPU.", "Our DFT code, r²SCAN+rVV10 single point with band energies (12 atoms, 24 k-points, bands at 48 k-points): 10 s on 16 vCPUs (AMD EPYC).", "Our DFT code, r²SCAN+rVV10 single point with band energies (12 atoms, 24 k-points, bands at 8 k-points): 13 s on 4 vCPUs (AMD EPYC)."]}}